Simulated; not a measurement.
{"formula": "K2CeMnO4", "space_group": "P2/m", "property": "orbital make-up of the electronic states", "method": {"name": "r²SCAN+U (U = 1 eV on Ce and 1.7 eV on Mn), with Löwdin's projections of the states", "program": "dft", "known_error": "We haven't tested it with a U on an f shell, and without a U another choice of orbitals often changes a share by 10 to 60% of itself, and typically moves a centre by 0.1 eV, or by 0.3 for an early metal's d and 0.7 for a metal's p."}, "notes": ["The DFT code projects the states on free atoms' orbitals, made orthogonal by Löwdin's method, and our own script averages over energy, so counts and shares are approximate.", "A shell's centre is the mean energy of the middle 80% of its filled states, over all its element's atoms, and its marks are the means around their 10% and 90% points. Its count includes its share of the bonds, so a formally empty shell has one too.", "What a shell has below the lowest energy that is counted, as in the 2s bands of N, O and F, is left out, so its count can be short.", "Energies are from the valence-band top, and states are counted down to −12 eV, or −17 for K 3p. A shell may have gaps between its marks, so its centre is a mean and needn't be a level. Weight in a distant band can pull a mark far out, and the centre too.", "The U lowers the filled states of the shell that it acts on and raises the empty ones, so these figures depend on its size.", "The shares of the highest filled and the lowest empty state are means over any states that are degenerate with them. Those within 0.3 eV can differ, since a flatter band nearby can outweigh that state.", "The rest of the states lies in shells that aren't named, such as most elements' outer s, or in no orbital, as between the atoms. Most metals' empty p shells aren't projected on, so their neighbours' counts and shares take in part of that weight.", "The d shell of Ce is wide enough to take in part of the neighbours' states, so its weight in the filled states can be too high.", "These states are calculated without spin–orbit coupling, which would split Ce 4f.", "The remaining notes are on the crystal's structure and ground state.", "In our tests on oxides of divalent Mn or Ni, the gap in r²SCAN with a U was mostly too narrow, by up to 1.8 eV.", "r²SCAN+U can choose the wrong magnetic order, or give one to a crystal that really has none."], "structure": {"cell": {"a": 5.725, "b": 3.518, "c": 6.457, "beta": 107.45}, "sites": [["K", "1a", 0, 0, 0], ["K", "1e", 0.5, 0.5, 0], ["Ce", "1f", 0, 0.5, 0.5], ["Mn", "1g", 0.5, 0, 0.5], ["O", "2m", 0.2295, 0, 0.6899], ["O", "2n", 0.2634, 0.5, 0.3134]], "relaxed_in": "r²SCAN+U (U = 1 eV on Ce and 1.7 eV on Mn)", "starting_structure": "a calculated one from the Alexandria database"}, "values": {"filled_shells": {"K 3p": {"electrons_per_atom": 5.9, "centre_eV": -13.49, "lower_mark_eV": -13.9, "upper_mark_eV": -13.3}, "Ce 5d": {"electrons_per_atom": 1.5, "centre_eV": -3.39, "lower_mark_eV": -4.3, "upper_mark_eV": -2.1}, "Ce 4f": {"electrons_per_atom": 0.9, "centre_eV": -1.86, "lower_mark_eV": -3.1, "upper_mark_eV": -0.9}, "Mn 3d": {"electrons_per_atom": 5.2, "centre_eV": -2.62, "lower_mark_eV": -4.0, "upper_mark_eV": -0.4}, "O 2p": {"electrons_per_atom": 5.0, "centre_eV": -2.56, "lower_mark_eV": -3.9, "upper_mark_eV": -1.2}}, "shares_within_0.3_eV_of_the_valence_band_top_percent": {"O 2p": 53, "Mn 3d": 40, "Ce 4f": 3, "Ce 5d": 1, "the rest": 3}, "shares_within_0.3_eV_of_the_conduction_band_bottom_percent": {"Ce 4f": 98, "O 2p": 1, "the rest": 1}, "shares_of_the_highest_filled_state_percent": {"O 2p": 56, "Mn 3d": 39, "Ce 4f": 1, "the rest": 4}, "shares_of_the_lowest_empty_state_percent": {"Ce 4f": 99, "the rest": 1}}, "ground_state": {"method": "r²SCAN+U", "program": "dft", "energy_above_hull_meV_per_atom": 50, "magnetic_order": "antiferromagnetic"}, "notes_on_the_results": {"notes": ["The highest energy at which K 3p holds most of the states is −13.14 eV, and the next band begins 8.15 eV above that."]}, "run_times": {"this_property": ["r²SCAN+U single point with density of states (16 atoms, 84 k-points, 768-point k-mesh for the density of states, spin-polarised): 75 s on 16 vCPUs (Intel Xeon)."]}}